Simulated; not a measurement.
{"formula": "LaMgCuAu", "space_group": "F-43m", "property": "plasma frequency and Fermi velocity", "method": {"name": "r²SCAN", "program": "The DFT code and BoltzTraP2 26.3.1", "known_error": "In our tests on 28 metals, its plasma frequencies missed the measured ones by 13% in the median and were mostly too high, most of all in the magnets Fe and FeSn, at 1.7 and 2.6 times the measured."}, "notes": ["BoltzTraP2 interpolated the bands from 1330 irreducible k-points. The sums over the Fermi surface are at 300 K, without spin–orbit coupling. The plasma frequency is Drude's, unscreened. All electrons are taken to have one mean free path λ, which isn't calculated. Correlations that make electrons heavier are left out."], "structure": {"cell": {"a": 7.039}, "sites": [["La", "4a", 0, 0, 0], ["Mg", "4b", 0.5, 0.5, 0.5], ["Cu", "4c", 0.25, 0.25, 0.25], ["Au", "4d", 0.75, 0.75, 0.75]], "relaxed_in": "r²SCAN", "starting_structure": "a calculated one from the Alexandria database"}, "values": {"plasma_frequency_eV": 5.12, "rms_fermi_velocity_1e5_m_per_s": 4.87, "resistivity_times_mean_free_path_1e-16_ohm_m2": 10.2}, "ground_state": {"method": "r²SCAN", "program": "dft", "energy_above_hull_meV_per_atom": 122, "magnetic_order": "none"}, "notes_on_the_results": {"notes": ["On their own k-mesh, these sums have 0.92 states per eV and atom at the Fermi level."]}, "run_times": {"this_property": ["r²SCAN single point with band energies, 8 runs (4 atoms, 8×8×8 k-mesh): from 6 s (bands at 45 k-points) to 42 s (bands at 320 k-points) on 4 vCPUs, summing to 2.0 min.", "r²SCAN single point with band energies (4 atoms, 8×8×8 k-mesh, bands at 1,330 k-points): 22 s on 16 vCPUs (Intel Xeon).", "BoltzTraP2, band interpolation and Boltzmann transport, 5 runs (4 atoms, 3 bands): from 9 s (45 irreducible k-points) to 40 s (1,330 irreducible k-points) on 4 vCPUs (AMD EPYC), summing to 79 s.", "Together these used 19 vCPU-minutes."]}}